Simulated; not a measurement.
{"formula": "CsTeF5", "space_group": "Pnma", "property": "Seebeck coefficient against doping and temperature", "of": {"carriers": "holes"}, "method": {"name": "Boltzmann equation at a constant relaxation time, on r²SCAN's bands with spin–orbit coupling", "program": "The DFT code and BoltzTraP2 26.3.1", "known_error": "In our only tests with gaps over 1 eV in r²SCAN, on three oxides and TiCoSb, whose gaps reach 2.2 eV, it fell short of all 14 measured coefficients, typically by a third. Our checks add no k-points between the lines that a note describes, so a value can occasionally be off by several times what they show, above all where many bands cross near an edge, as in a supercell."}, "notes": ["Each mass is that of one parabolic band with as many holes and the same conductivity or Seebeck coefficient.", "The values without an axis are for grains of all orientations side by side.", "While one sign of carrier conducts, the coefficient depends on how the relaxation time changes with energy, and not on its length. The second set of values has scattering in proportion to the density of states, which in doped crystals missed measurements by more, nearly always falling short, and sometimes had the wrong sign.", "Doping only moves the Fermi level in the static crystal's bands, which is crude at 10²¹ per cm³. Phonon drag and polarons are left out, and whether the crystal can be so doped or so heated isn't calculated.", "The remaining notes are on the crystal's structure and ground state.", "The gap of a halide in r²SCAN is typically 25 to 35% too narrow, by our tests."], "caution": "Some of these results are doubtful; see the notes after them.", "values": {"net_doping_per_cm3": [1e+18, 1e+19, 1e+20, 1e+21], "seebeck_coefficient_microvolt_per_K": {"300 K": [772, 574, 376, 178], "600 K": [826, 627, 429, 230], "900 K": [851, 652, 454, 255]}, "seebeck_coefficient_with_scattering_by_density_of_states_microvolt_per_K": {"300 K": [765, 567, 370, 189], "600 K": [861, 663, 465, 271], "900 K": [895, 696, 498, 300]}, "seebeck_coefficient_by_axis_microvolt_per_K": {"a": {"300 K": [null, null, null, null], "600 K": [792, 594, 396, 202], "900 K": [854, 656, 458, 266]}, "b": {"300 K": [796, 598, 399, 200], "600 K": [835, 636, 438, 237], "900 K": [850, 651, 452, 251]}, "c": {"300 K": [723, 524, 326, 122], "600 K": [796, 598, 400, 208], "900 K": [860, 662, 464, 272]}}, "conductivity_over_relaxation_time_1e18_per_ohm_m_s": {"300 K": [0.0017, 0.017, 0.17, 1.6], "600 K": [0.0014, 0.014, 0.14, 1.3], "900 K": [0.0012, 0.012, 0.12, 1.2]}, "conductivity_over_relaxation_time_by_axis_1e18_per_ohm_m_s": {"a": {"300 K": [null, null, null, null], "600 K": [0.00054, 0.0054, 0.053, 0.46], "900 K": [0.00046, 0.0046, 0.046, 0.43]}, "b": {"300 K": [0.0035, 0.035, 0.35, 3.5], "600 K": [0.0032, 0.032, 0.32, 3.1], "900 K": [0.003, 0.03, 0.3, 2.9]}, "c": {"300 K": [0.00069, 0.0069, 0.067, 0.52], "600 K": [0.00038, 0.0038, 0.037, 0.33], "900 K": [0.00033, 0.0033, 0.033, 0.31]}}, "fermi_level_below_the_valence_band_top_eV": {"300 K": [-0.18, -0.12, -0.06, 0.01], "600 K": [-0.4, -0.28, -0.16, -0.04], "900 K": [-0.63, -0.46, -0.28, -0.09]}, "conductivity_mass_in_electron_masses": {"300 K": [16, 16, 16, 18], "600 K": [21, 21, 21, 22], "900 K": [23, 23, 23, 23]}, "seebeck_mass_in_electron_masses": {"300 K": [8.7, 8.7, 8.6, 7.9], "600 K": [6.5, 6.5, 6.5, 6.2], "900 K": [5.3, 5.3, 5.3, 5.1]}, "highest_power_factor_over_relaxation_time_1e10_W_per_m_K2_s": {"300 K": 5.1, "600 K": 6.9, "900 K": 7.9}, "doping_at_that_power_factor_per_cm3": {"300 K": 9e+20, "600 K": 1e+21, "900 K": 1e+21}, "seebeck_coefficient_at_that_power_factor_microvolt_per_K": {"300 K": 185, "600 K": 230, "900 K": 255}, "gap_of_these_bands_eV": 5.41}, "structure": {"cell": {"a": 10.187, "b": 6.659, "c": 8.269}, "sites": [["Cs", "4c", 0.1693, 0.25, 0.1344], ["Te", "4c", 0.069, 0.25, 0.6381], ["F", "4c", 0.2496, 0.25, 0.6937], ["F", "8d", 0.0702, 0.0382, 0.8071], ["F", "8d", 0.136, 0.0468, 0.4809]], "relaxed_in": "r²SCAN", "starting_structure": "a calculated one from the Materials Project"}, "ground_state": {"method": "r²SCAN", "program": "dft", "energy_above_hull_meV_per_atom": 0, "magnetic_order": "none"}, "notes_on_the_results": {"notes": ["The holes are so heavy that they may hop rather than move in bands, which the calculation assumes.", "The bands have a gap of 5.41 eV, against a gap of 5.48 eV without spin–orbit coupling.", "Within 0.3 eV of their top, the valence bands have maxima at Γ (one valley), at the zone-boundary point k = (0.5, 0, 0) (one valley, 0.03 eV lower) and at the zone-boundary point k = (0.5, 0.5, 0.5) (one valley, 0.14 eV lower). Here k is in the reciprocal axes of the conventional cell. Valleys with a barrier of under 15 meV between them count as one. Where two bands cross, the interpolation can make the crossing look like a valley.", "The sums count the calculated bands' states within 1.2 eV of the band edges, with BoltzTraP2's limit on the Fermi function's argument (fd._FD_XMAX) set to 60. For the second set, our script finds the mean squared velocity at each energy in bins of 0.005 meV, on up to eight randomly shifted k-meshes.", "BoltzTraP2 interpolated the bands from 196 k-points that symmetry leaves distinct, and misses further points near the edges by about 1 meV. The crystal's lattice planes lie up to 10.2 Å apart, so each k-point near a band edge was put on a line of 12 across the zone, at right angles to those planes. As a check, the sums were repeated with lines of half as many, and with a Fourier series that is smoother from one line to the next, each time with other random shifts. That changes the given tables of Seebeck coefficients and conductivities by 5% or less, with a coefficient's size taken as at least 86 μV/K and at most 500. Any that it changes by over 5%, or doesn't give, is null, as is an axis's coefficient wherever its conductivity is. So is any mass or power factor that rests on one, or itself changes by over 10%, or whose best doping isn't settled.", "The highest power factor is sought among the dopings of 10¹⁷ to 10²¹ per cm³ that give the coefficient the carriers' own sign, and leave the Fermi level within 0.5 eV of the gap. At 600 and 900 K it is still rising at one of those limits."]}, "run_times": {"this_property": ["r²SCAN+SOC single point with band energies, 2 runs (28 atoms, 24 k-points): 19 s (bands at 20 k-points) and 2.4 min (bands at 85 k-points) on 16 vCPUs.", "r²SCAN+SOC single point with band energies (28 atoms, 24 k-points, bands at 121 k-points): 4.5 min on 16 vCPUs (Intel Xeon).", "BoltzTraP2, band interpolation and Boltzmann transport, 3 runs (28 atoms, 10 bands): from 24 s (103 irreducible k-points) to 27 s (196 irreducible k-points) on 4 vCPUs (Intel Xeon), summing to 76 s.", "BoltzTraP2, band interpolation and search for valleys (28 atoms, 10 bands, 81 irreducible k-points): 1 s on 4 vCPUs (AMD EPYC).", "Together these used 2.0 vCPU-hours."]}}